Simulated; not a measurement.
{"formula": "YMgAlSe4", "space_group": "Imma", "property": "doping limits", "method": {"name": "r²SCAN+rVV10 supercells of the charged native defects, at one k-point, corrected for their size, and set against HSE06's band edges", "program": "VASP 6.6.1, with our DFT code for the band edges and the permittivity, and pydefect 0.10.1 for the correction", "known_error": "Where two crystals' limits differed by 0.75 eV or more, the one with the lower value had reached the higher measured carrier density in 26 of 26 p-type pairs, mostly against three oxides, and 36 of 47 n-type ones, and in wide gaps the limits can be too hopeful by 0.7 eV or more."}, "notes": ["The limits are from vacancies of Y, Mg, Al and Se; interstitial Y, Mg, Al and Se; the antisites Se on Y, Se on Mg, Se on Al, Y on Se, Y on Mg, Mg on Se, Al on Se, Al on Mg, Mg on Y and Mg on Al. Net charges are in brackets, with any spin. With its electrons paired, each is taken at its usual charges, or, if it has none, at growing charges of both signs, up to one that is too great for it, and beyond 4 only as far as its ions' full charges lead. Unpaired electrons are tried where one of those states has a level for them. A listed state needn't be the defect's stable one anywhere in the gap, and at a high charge may include carriers that the host traps beside it. The supercell has 56 atoms, and its images lie 11.1 Å apart. There, at one mean-value k-point, away from Γ, VASP relaxed 101 defect structures with PBEsol, and then, with r²SCAN+rVV10, each defect's best at each charge that it held. A relaxation stops, often at its first step in the second functional, once it is predicted to gain under 4 meV more in the first or 8 meV in the second, and that gain is counted. One that runs out of steps may have up to 50 meV left. The size correction (after Kumagai and Oba) uses a static permittivity of 11.8 to 13.5 by axis.", "A limit is the Fermi level at which the first of these native defects costs nothing, and says nothing of whether a dopant dissolves or is shallow."], "caution": "Some of these results are doubtful; see the notes after them.", "values": {"host_band_gap_eV": 1.4, "p_type_limit_above_valence_band_eV": 0.89, "n_type_limit_below_conduction_band_eV": -0.42, "growth_for_these_limits": "the best for each doping"}, "structure": {"cell": {"a": 7.867, "b": 7.874, "c": 11.121}, "sites": [["Y", "4c", 0.25, 0.25, 0.25], ["Mg", "4a", 0, 0, 0], ["Al", "4e", 0, 0.25, 0.619], ["Se", "8h", 0, 0.0065, 0.7524], ["Se", "8i", 0.2408, 0.25, 0.9963]], "relaxed_in": "r²SCAN+rVV10", "starting_structure": "a calculated one from the Alexandria database"}, "ground_state": {"method": "r²SCAN+rVV10", "program": "our DFT code", "energy_above_hull_meV_per_atom": 58, "magnetic_order": "none"}, "notes_on_the_results": {"notes": ["Aligned by the mean electrostatic potential, HSE06's valence-band top lies 0.32 eV below r²SCAN+rVV10's, and its conduction-band bottom 0.05 eV above r²SCAN+rVV10's, whose gap is 1.03 eV with the supercell's settings. The chemical potentials are bounded by the crystal's competing phases, calculated in our DFT code with r²SCAN+rVV10 at 0 K. Any lower form of its own formula is ignored. These energies put the crystal 58 meV per atom above its competing phases of other formulas, so it is taken as level with them, which narrows the chemical potentials' range or fixes them. No growth is in equilibrium with so unstable a crystal. Its own atoms' chemical potentials are on average 0.06 eV higher than those that are used, and one element's may be many times that, which could shift a limit either way.", "p-type limit: 0.89 eV, counted from the valence-band top into the gap. With the Fermi level there, Y on Mg (+) costs nothing. This is with chemical potentials, counted from the elements at 0 K, of −5.13 eV for Y, −2.71 eV for Mg, −2.21 eV for Al and −0.23 eV for Se, in equilibrium with solid MgSe from the Materials Project, solid Y₂Se₃ from the Materials Project, solid MgAl₂Se₄ (structure by analogy) and solid Y₈Se₁₅ (structure by analogy). The limit depends on how stable solid Y₈Se₁₅ really is, for which only a predicted structure was used.", "In that growth, with the Fermi level at the valence-band top, the formation energies, in the order in which the donors would pin it, are −0.89 eV for Y on Mg (+), −0.42 eV for Al on Mg (+), −0.66 eV for interstitial Al (3+), −0.36 eV for interstitial Mg (2+), 0.32 eV for interstitial Y (3+), 0.57 eV for Mg on Se (4+), 0.45 eV for the Se vacancy (2+), 0.51 eV for Se on Mg (2+), 1.47 eV for Y on Se (5+), 1.65 eV for Al on Se (5+), 2.35 eV for Y on Se (4+, spin 1/2), 1.32 eV for interstitial Y (2+, spin 1/2), 2.30 eV for Y on Se (3+), 2.39 eV for Al on Se (3+), 2.41 eV for Mg on Se (3+, spin 1/2), 0.84 eV for Se on Y (+), 1.28 eV for Se on Mg (+, spin 1/2), 2.82 eV for Mg on Se (2+), 1.47 eV for Se on Al (+), 3.24 eV for Al on Se (2+, spin 1/2), 4.57 eV for Y on Se (2+, spin 1/2), 4.28 eV for Al on Se (+) and 6.14 eV for Y on Se (+). Where a defect costs more at a greater charge, by these energies it never takes that charge with the Fermi level in the gap. Y on Mg (+) has 6 Se at 2.82 Å, where Mg had 6 Se at 2.74 Å.", "n-type limit: −0.42 eV, counted from the conduction-band bottom into the gap, and so inside the band. Only with the Fermi level there would Mg on Al (−) cost nothing. This is with chemical potentials, counted from the elements at 0 K, of −2.92 eV for Y, −1.24 eV for Mg, 0.00 eV for Al and −1.70 eV for Se, in equilibrium with elemental Al, solid MgSe from the Materials Project, solid Y₂Se₃ from the Materials Project and solid MgAl₂Se₄ (structure by analogy). The limit depends on how stable solid MgAl₂Se₄ really is, for which only a predicted structure was used.", "In that growth, with the Fermi level at the conduction-band bottom, the formation energies, in the order in which the acceptors would pin it, are 0.42 eV for Mg on Al (−), 0.56 eV for Mg on Y (−), 3.27 eV for the Al vacancy (3−), 2.19 eV for the Mg vacancy (2−), 3.82 eV for the Y vacancy (3−), 3.95 eV for the Y vacancy (2−, spin 1/2), 6.56 eV for Se on Y (3−), 4.70 eV for Se on Mg (2−), 6.26 eV for Se on Y (2−, spin 1/2), 3.24 eV for the Mg vacancy (−, spin 1/2), 4.71 eV for Se on Mg (−, spin 1/2) and 5.93 eV for Se on Y (−). Where a defect costs more at a greater charge, by these energies it never takes that charge with the Fermi level in the gap. For interstitial Se (2−) there is only a rough estimate from PBEsol, by which it would pin the Fermi level later. Mg on Al (−) has 4 Se at 2.56 Å, where Al had 4 Se at 2.42 Å.", "Se on Y (3+), Se on Y (2+), Se on Mg (4+), Se on Mg (3+), Se on Al (3+), Se on Al (2+) and the Al vacancy (2−) are left out, since each doesn't hold that charge here, and takes electrons from the valence band or from distant atoms. The Se vacancy (2−), the Se vacancy (−), Se on Y (5−), Se on Y (4−), Se on Mg (4−), Se on Mg (3−), Y on Se (−), Mg on Se (2−), Mg on Se (−) and Al on Se (−) are left out, since each doesn't hold that charge here, and gives electrons to the conduction band or to distant atoms. Whether a defect holds a charge was tested only in PBEsol or r²SCAN, so a state that is left out might be held with the Fermi level between r²SCAN's band edge and HSE06's. The n-type limit lies beyond r²SCAN's own band edge, so such a state could pin the Fermi level sooner. A hole or an electron in a wide orbital that is made of a band's own states is taken to move with that band's edge from r²SCAN to HSE06. The formation energies above include that change, which is 0.32 eV for the Mg vacancy (−, spin 1/2).", "The remaining notes are on the crystal's structure and ground state.", "At its size, the gap in r²SCAN+rVV10 is typically 20 to 40% too narrow, by our tests, and can be under half the real one."]}, "run_times": {"this_property": ["Our DFT code, r²SCAN single point, 2 runs (14 atoms): 8 s (3×3×3 k-mesh) and 18 s (5×5×5 k-mesh) on 4 vCPUs (AMD EPYC).", "Our DFT code, r²SCAN single point with band energies (14 atoms, 3×3×3 k-mesh, bands at 47 k-points): 10 s on 16 vCPUs (AMD EPYC).", "Our DFT code, r²SCAN single point with band energies, 2 runs (14 atoms): 11 s (3×3×3 k-mesh, bands at 5 k-points) and 13 s (4×4×4 k-mesh, bands at 4 k-points) on 4 vCPUs.", "Our DFT code, HSE06 single point (14 atoms, 48 k-points): 2.2 min on 16 vCPUs (Intel Xeon).", "Our DFT code, r²SCAN DFPT Γ-point phonons, permittivity and Born charges with their ground state (14 atoms, 72 k-points, further k-points of its own for the field's response): 60 s on 16 vCPUs (AMD EPYC).", "pydefect, finite-size charge corrections, 136 runs: 2 to 4 s each on 4 vCPUs, summing to 4.9 min.", "Its runs, timed or not, include those on the perfect crystal, and any on an element, but not those behind its hull of competing phases."]}}